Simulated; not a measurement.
{"material": "amorphous Si₇₅H₂₀C₅ at 2.280 g/cm³", "nominal_atomic_percent": {"C": 5.0, "H": 20.0, "Si": 75.0}, "how_its_cells_were_made": "Learned potentials (NEPs) cooled 6 melts of about 120 atoms (starting temperature 2000 to 2400 K) at 4.4 to 300 K/ps, at the stated density. Of several coolings of each, the amorphous one of lowest energy was annealed by the learned potential PET-MAD. The amorphous ones were 6 from NEP89. VASP, in r²SCAN+rVV10 without spin, then relaxed each glass's atoms at 0 K. Springs hindered gas molecules from forming while it was hot. The density is an input. So fast a quench leaves far more dangling bonds than a real film has, and the composition may really crystallise or unmix.", "caution": "Some of these results are doubtful; see the notes after them.", "remarks": ["Some of these results are doubtful; see the notes after them."], "cells": 6, "density": {"method": "It's an input.", "g_per_cm3": 2.28}, "pressure": {"method": "The static pressure at that density, in r²SCAN+rVV10 by our DFT code.", "known_error": "It was within 1.5 GPa of VASP's in 19 films. It depends on the quench, and isn't a prediction of a deposited film's stress.", "gpa": 3.4}, "thermal_conductivity": {"method": "Calculated by the harmonic theory of Allen and Feldman, in r²SCAN+rVV10 without spin, by our plane-wave PAW DFT code. That relaxed each cell's atoms again at its volume, to 0.003 eV/Å, and found its force constants by perturbation theory, at 500 eV and the k-point (¼, ¼, ¼). They were interpolated to 4×4×4 wavevectors, with the long-ranged forces of the Born charges. Those forces are left out in cells 1, 2, 3, 4 and 5, where the filled and empty levels at that k-point, which may be a defect's, lie within 0.5 eV, and the levels there are smeared by 0.05 eV. A mode's diffusivity sums its couplings to the others by the heat flux, and we gave that sum's delta function a Gaussian's standard deviation of 1.1 meV, which is four spacings of the lower half of the modes. The modes have Bose–Einstein statistics, and the structure is frozen at every temperature. Anharmonicity, the long free paths of sound waves, any electrons' heat and a film's interfaces are left out.", "known_error": "It failed its check, and can read far too low. For 17 films of silicon nitride, silicon and carbon at room temperature, it gave a median 0.7 of the measured value, and 0.4 to 1.0 for eight in ten. It told them apart no better than one constant does. Hydrogenated silicon came out at a third of the measured value, and a bulk diamond-like carbon at under a tenth. Three carbon films read 0.8 to 1.5 at room temperature, and 0.4 to 0.9 at 100 K.", "numerical_tests": "In tests on ten networks' cells, more k-points moved the value at 300 K by 1% or less, and the Born charges' forces by up to 3%. Twice the atoms raised silicon's by 11%. VASP's force constants, with our own sum, agreed within about 1% in one cell.", "cautions": ["Some of these results are doubtful; see the notes after them."], "at_300_k_w_per_m_k": 0.631, "its_standard_error_over_the_cells": 0.008, "by_cell_at_300_k_w_per_m_k": {"1": 0.598, "2": 0.625, "3": 0.623, "4": 0.656, "5": 0.641, "6": 0.642}, "thermal_diffusivity_at_300_k_mm2_per_s": 0.351, "by_temperature_w_per_m_k": {"100 K": 0.385, "150 K": 0.499, "200 K": 0.566, "250 K": 0.606, "300 K": 0.631, "400 K": 0.659, "500 K": 0.673, "600 K": 0.682}, "notes_on_the_results": {"cautions": ["In cells 1, 2, 4, 5 and 6, halving or doubling the Gaussian changes the value at 100 K by 11 to 14%."]}}, "minimum_thermal_conductivity": {"method": "Cahill and Pohl's formula, for comparison, with the speeds of sound from Voigt's averages of VASP's r²SCAN+rVV10 elastic constants. For those a learned potential proposed how the ions follow a strain.", "known_error": "For 17 films, the value at 300 K was a median 0.75 of the measured one, and 0.55 to 1.5 for eight in ten. It told them apart no better than one constant does.", "longitudinal_and_transverse_speeds_km_per_s": [7.5, 4.26], "at_300_k_w_per_m_k": 1.1, "at_high_temperature_w_per_m_k": 1.4}, "thermodynamics": {"method": "Our harmonic sums over the same r²SCAN+rVV10 modes of our DFT code, at constant volume.", "known_error": "They weren't checked against measurements. They leave out anharmonicity, expansion, the glass transition and the configurational entropy.", "heat_capacity_j_per_g_k": {"100 K": 0.314, "150 K": 0.486, "200 K": 0.62, "250 K": 0.718, "300 K": 0.789, "400 K": 0.881, "500 K": 0.938, "600 K": 0.975}, "vibrational_entropy_at_300_k_j_per_k_and_mole_of_atoms": 17.4, "zero_point_energy_mev_per_atom": 101.0}, "vibrations": {"method": "Our sums over the same harmonic r²SCAN+rVV10 modes and Allen–Feldman diffusivities of our DFT code, with the cells pooled. A participation ratio is 1 where all atoms share a mode's energy equally.", "known_error": "They weren't checked against measurements. In four cells of various glasses, VASP's wavenumbers agreed within about 5 cm⁻¹ (root mean square). So small a cell describes the lowest band poorly, and overstates a localised mode's participation ratio.", "columns": ["per cent of the modes", "their mean diffusivity in mm²/s", "per cent of the conductivity at 300 K", "their mean participation ratio at Γ", "per cent of the infrared intensity at Γ, by the Born charges of cell 6"], "by_wavenumber_per_cm": {"0 to 200": [27.3, 0.583, 63.7, 0.45, 7.2], "200 to 400": [23.2, 0.347, 28.1, 0.36, 10.1], "400 to 600": [29.9, 0.095, 8.0, 0.24, 23.8], "600 to 800": [7.3, 0.017, 0.2, 0.04, 30.1], "800 to 1000": [1.8, 0.002, 0.0, 0.03, 2.3], "1000 to 1200": [0.6, 0.0, 0.0, 0.04, 0.7], "1200 to 1400": [1.8, 0.001, 0.0, 0.04, 1.3], "1400 to 1600": [1.7, 0.003, 0.0, 0.03, 0.9], "2000 to 2200": [2.2, 0.001, 0.0, 0.01, 17.7], "2200 to 2400": [1.1, 0.001, 0.0, 0.01, 2.2], "2800 to 3000": [0.5, 0.001, 0.0, 0.01, 0.3], "3000 to 3200": [2.7, 0.001, 0.0, 0.02, 3.3]}}, "notes_on_the_results": {"caution": ["Some or all of this glass's cells have partly unmixed, into domains about as wide as a cell. So the values can depend on the cell's size, and needn't be a uniform glass's."], "remarks": ["The cells together hold free molecules, which a real film might lose: 5 CH4."]}, "run_times": ["r²SCAN+rVV10 relaxation, perturbation theory and Allen–Feldman sums in our DFT code, 5 runs (119 to 120 atoms): 1,650 to 1,991 s each on 16 vCPUs (AMD EPYC).", "r²SCAN+rVV10 relaxation, perturbation theory with a field and Allen–Feldman sums in our DFT code (120 atoms): 1,610 s on 16 vCPUs (AMD EPYC)."]}